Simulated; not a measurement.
{"formula": "KBrF6", "space_group": "R-3m", "property": "point defect", "of": {"defect": "K vacancy"}, "method": {"name": "r²SCAN supercell at one k-point, searched from several starting structures in PBEsol, corrected for its size, and set against HSE06's band edges", "program": "VASP 6.6.1, with our DFT code for the band edges and the permittivity, and pydefect 0.10.1 for the correction"}, "notes": ["Charges from +1 to −1 were calculated, in a supercell of 64 atoms whose images lie 10.0 Å apart. There, at one mean-value k-point, away from Γ, VASP relaxed six defect structures with PBEsol, and then, with r²SCAN, the best at each charge that the defect held. A relaxation stops, often at its first step in the second functional, once it is predicted to gain under 4 meV more in the first or 8 meV in the second, and that gain is counted. One that runs out of steps may have up to 50 meV left. The size correction (after Kumagai and Oba) uses a static permittivity of 8.0.", "The remaining notes are on the crystal's structure and ground state.", "The gap of a halide in r²SCAN is typically 25 to 35% too narrow, by our tests."], "caution": "Some of these results are doubtful; see the notes after them.", "values": {"stable_charges": null, "transition_levels": null, "formation_energy_with_fermi_level_at_valence_band_top_eV": null, "formation_energy_with_fermi_level_in_mid_gap_eV": null}, "structure": {"cell": {"a": 7.581, "c": 7.284}, "sites": [["K", "3a", 0, 0, 0], ["Br", "3b", 0, 0, 0.5], ["F", "18h", 0.1149, 0.8851, 0.6538]], "relaxed_in": "r²SCAN", "starting_structure": "a calculated one from the Materials Cloud three-dimensional crystals database, as copied in the data set Massive Atomic Diversity"}, "ground_state": {"method": "r²SCAN", "program": "our DFT code", "energy_above_hull_meV_per_atom": 0, "magnetic_order": "none"}, "notes_on_the_results": {"notes": ["The band edges are HSE06's, by our DFT code, 5.0 eV apart. Aligned by the mean electrostatic potential, HSE06's valence-band top lies 0.57 eV below r²SCAN's, and its conduction-band bottom 0.35 eV above r²SCAN's, whose gap is 4.09 eV with the supercell's settings. Unless it is said below, a deep level stays put while those edges move, so its depth changes by that edge's shift.", "The defect's levels aren't settled, since at a charge of +1 a run didn't finish or didn't settle.", "The study goes on without counting those runs of the defect, so none of the numbers below is settled. That leaves no calculated state at a charge of +1, though one there may be stable. It may lie far lower, so any formation energy below may be far too high, and any charge beyond those that were calculated is a guess. As the Fermi level rises through the gap, the defect's charge goes from 0 to −1. (0/−1) isn't settled: at a charge of 0, the search for a trapped hole found only one that has at most a quarter of its orbital on any one atom, and whose depth this method can't give. Such a carrier can still be a small polaron that one atom shares with its neighbours. By r²SCAN or r²SCAN+rVV10, with the self-interaction taken out, most that we examined had over two thirds of their orbital on seven atoms. It isn't known whether the defect can turn positive.", "At a charge of −1, its 12 nearest F (at first 2.87 to 2.94 Å away) move about 0.05 Å outwards.", "Formation energy, not settled: −0.04 eV with the Fermi level in mid-gap (2.21 eV or less at the valence-band top and −2.55 eV at the conduction-band bottom), with a chemical potential, counted from the element at 0 K, of −5.31 eV for K, in equilibrium with Br₂ gas at 1000 K and 1 bar and solid KBrF₄ from the Materials Project. By these energies the crystal can't form from Br₂ and F₂ at 1000 K and 1 bar (−1.08 eV for Br and −1.09 eV for F), so the growth that needs the least of those gases is taken, whether or not it is the best. Under the conditions that favour it least, it costs 0.47 eV more. Where the energy is below zero, the defect would form until it had moved the Fermi level.", "At a charge of +1 at least one starting structure didn't settle, or rearranged the whole cell, and is left out.", "These further numbers aren't settled. At a charge of 0 the search for a trapped hole found one that is bound by 1.88 eV, but only 20% of it lies on its leading atom. The distortion that traps the hole costs 1.34 eV, so that its light would peak at 1.79 eV.", "Another form of this crystal is 3 meV per atom lower, so this one may be unstable to a distortion that this supercell can't hold."], "on_the_method": {"known_error": "This sort of defect wasn't checked systematically, but donors' levels deeper than 0.1 eV were 0.4 eV from measured ones on average, and anion vacancies' 0.6 eV; formation energies were 0.5 eV off for Schottky and Frenkel pairs, nearly all in halides, and a like calculation of neutral oxygen vacancies was 0.8 eV off."}}, "run_times": {"this_property": ["Our DFT code, r²SCAN single point (8 atoms, 100 k-points): 4 s on 4 vCPUs (AMD EPYC).", "Our DFT code, HSE06 single point with band energies (8 atoms, 54 k-points, bands at 4 k-points): 19 s on 16 vCPUs (AMD EPYC).", "Our DFT code, r²SCAN single point with band energies (8 atoms, 160 k-points, bands at 4 k-points): 7 s on 4 vCPUs (AMD EPYC).", "Our DFT code, r²SCAN DFPT Γ-point phonons, permittivity and Born charges with their ground state (8 atoms, 100 k-points, further k-points of its own for the field's response): 12 s on 16 vCPUs (AMD EPYC).", "pydefect, finite-size charge corrections, 9 runs: 2 to 4 s each on 4 vCPUs, summing to 24 s.", "Its runs, timed or not, include those on the perfect crystal, and any on an element, but not those behind its hull of competing phases."]}}